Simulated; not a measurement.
{"formula": "MnNi15Ge4", "space_group": "P4/mmm", "property": "orbital make-up of the electronic states", "method": {"name": "r²SCAN, with Löwdin's projections of the states", "program": "our DFT code", "known_error": "In our tests on 61 crystals, our DFT code and VASP agreed within 0.05 eV on a centre and 1 point on a share nine times in ten, but another choice of orbitals often changes a share by 10 to 60% of itself, and typically moves a centre by 0.1 eV, or by 0.3 for an early metal's d and 0.7 for a metal's p."}, "notes": ["Our DFT code projects the states on free atoms' orbitals, made orthogonal by Löwdin's method, and our own script averages over energy, so counts and shares are approximate.", "A shell's centre is the mean energy of the middle 80% of its filled states, over all its element's atoms, and its marks are the means around their 10% and 90% points. Its count includes its share of the bonds, so a formally empty shell has one too.", "Energies are from the Fermi level, and states are counted down to −12 eV, or −17 for Ge 4s and Ge 4p. A shell may have gaps between its marks, so its centre is a mean and needn't be a level. Weight in a distant band can pull a mark far out, and the centre too.", "Densities of states are of both spins, and are converged to about 5%, except beside narrow peaks and in dips. Those at the Fermi level are averaged over about 0.1 eV, so beside a steep edge they take in its tail.", "The rest of the states lies in shells that aren't named, such as most elements' outer s, or in no orbital, as between the atoms. Most metals' empty p shells aren't projected on, so their neighbours' counts and shares take in part of that weight.", "The remaining notes are on the crystal's structure and ground state.", "r²SCAN can give a metal moments that are too large, or that the real one lacks, and can choose the wrong order."], "caution": "The crystal's structure or ground state is in some doubt; see the notes after the results.", "structure": {"cell": {"a": 3.54, "c": 17.682}, "sites": [["Mn", "1a", 0, 0, 0], ["Ni", "1c", 0.5, 0.5, 0], ["Ni", "2e", 0, 0.5, 0.5], ["Ni", "2h", 0.5, 0.5, 0.2017], ["Ni", "2h", 0.5, 0.5, 0.4004], ["Ni", "4i", 0, 0.5, 0.1008], ["Ni", "4i", 0, 0.5, 0.3003], ["Ge", "2g", 0, 0, 0.1994], ["Ge", "2g", 0, 0, 0.4003]], "relaxed_in": "r²SCAN", "starting_structure": "a calculated one from the Alexandria database"}, "values": {"filled_shells": {"Mn 3d": {"electrons_per_atom": 5.7, "centre_eV": -2.64, "lower_mark_eV": -4.6, "upper_mark_eV": -0.8}, "Ni 3d": {"electrons_per_atom": 8.9, "centre_eV": -2.09, "lower_mark_eV": -4.1, "upper_mark_eV": -0.7}, "Ge 4s": {"electrons_per_atom": 1.5, "centre_eV": -9.82, "lower_mark_eV": -11.8, "upper_mark_eV": -3.3}, "Ge 4p": {"electrons_per_atom": 3.1, "centre_eV": -4.97, "lower_mark_eV": -7.3, "upper_mark_eV": -2.2}}, "states_at_the_fermi_level_per_eV_per_atom": 0.56, "mean_states_per_eV_per_atom_in_ranges_from_the_fermi_level": {"−1.5 to 0 eV": 1.88, "−0.3 to 0 eV": 0.68, "0 to 0.3 eV": 0.46, "0 to 1.5 eV": 0.46}, "shares_at_the_fermi_level_percent": {"Ni 3d": 88, "Ge 4p": 4, "Mn 3d": 2, "Ge 4s": 1, "the rest": 5}, "states_at_the_fermi_level_per_eV_per_atom_of_its_element": {"Mn 3d": 0.17, "Ni 3d": 0.65, "Ge 4s": 0.023, "Ge 4p": 0.12}}, "ground_state": {"method": "r²SCAN", "program": "our DFT code", "energy_above_hull_meV_per_atom": 9, "magnetic_order": "ferromagnetic", "kind_of_order_is_decided_in_this_method": false}, "notes_on_the_results": {"notes": ["Within 1.5 eV of the Fermi level the density of states, per eV and atom and averaged over about 0.1 eV, is highest (3.02) at −1.30 eV. It stays above half of that from −1.73 to −0.68 eV, which reaches beyond those 1.5 eV. Within 1.5 eV of the Fermi level it is lowest (0.37) at +1.45 eV.", "The remaining notes are on the crystal's structure and ground state.", "The magnetic order is undecided, since the lowest states are too close to rank with confidence."]}, "run_times": {"this_property": ["Our DFT code, r²SCAN single point with density of states (20 atoms, 300 k-points, 1,444-point k-mesh for the density of states, spin-polarised): 2.3 min on 16 vCPUs (AMD EPYC)."]}}